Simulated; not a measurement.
{"formula": "Bi12CoO20", "space_group": "I23", "property": "refractive index and optical absorption", "method": {"name": "r²SCAN+U by independent particles, moved to HSE06's gap, without excitons, local fields, phonons or spin–orbit coupling", "program": "dft", "known_error": "We have no test on magnets, and in our tests on 54 other crystals with direct gaps over 1.2 eV, it missed the refractive index measured below the gap by 3% on average."}, "notes": ["In a magnet one shift for all transitions is crude, and those within an ion's own shell, which colour many such crystals, are missing. If p, d or f levels of Bi form a band edge, spin–orbit coupling mixes them, which can brighten a weak or forbidden transition, though not one that parity forbids.", "The onsets share the error of HSE06's gap. In our tests on 44 magnetic insulators of 3d metals, HSE06 missed the measured gap, mostly an edge of absorption, by 0.7 eV on average, and was usually too wide.", "The remaining notes are on the crystal's structure and ground state.", "In our tests on oxides, the gap in r²SCAN with a U missed measured ones by 0.5 eV on average, and was about as often too wide as too narrow.", "r²SCAN+U can choose the wrong magnetic order, or give one to a crystal that really has none."], "caution": "Some of these results are doubtful; see the notes after them.", "values": {"refractive_index_at_long_wavelengths": 2.38, "electronic_permittivity": 5.66, "refractive_index_at_589_nm": 2.55, "abbe_number": null, "onset_of_direct_absorption_at_1_per_μm_eV": 2.32, "onset_above_band_gap_eV": 0.03, "onset_of_direct_absorption_at_10_per_μm_eV": 2.65, "direct_absorption_at_589_nm_per_μm": 0, "efficiency_of_an_ideal_solar_cell_0.5_μm_thick_by_direct_absorption_percent": 15.2}, "structure": {"cell": {"a": 10.189}, "sites": [["Bi", "24f", 0.0164, 0.1765, 0.6817], ["Co", "2a", 0, 0, 0], ["O", "8c", 0.1023, 0.1023, 0.1023], ["O", "8c", 0.3043, 0.3043, 0.3043], ["O", "24f", 0.012, 0.3671, 0.2519]], "relaxed_in": "r²SCAN+U (U = 2.3 eV on Co)", "starting_structure": "a calculated one from the Materials Project"}, "ground_state": {"method": "r²SCAN+U", "program": "dft", "energy_above_hull_meV_per_atom": 14, "magnetic_order": "ferromagnetic", "kind_of_order_is_decided_in_this_method": false}, "notes_on_the_results": {"notes": ["Every transition is moved up by 0.82 eV, which makes the least direct gap 2.30 eV, as in HSE06. That is also its band gap.", "The transition across r²SCAN+U's least direct gap, at Γ, is weak: its Kane energy 2|p|²/m is 0.38 eV, as a mean over polarisations. Several states lie at each end, and the Kane energy is summed over those at one end. The first transition at that point whose mean Kane energy is 1 eV or more lies 2.18 eV higher.", "Up to 9 eV, the mean ε₂, smoothed by 0.1 eV, has peaks of 1.5 at 2.7 eV, 1.1 at 3.4 eV and 8.7 at 6.6 eV.", "The index rises by 0.2141 from 656 to 486 nm, for an Abbe number of 7.2, which doesn't count, since the crystal absorbs at or near those wavelengths.", "Sunlight (AM1.5G) offers 9.0 mA/cm² above the band gap of 2.30 eV, of which a film 500 nm thick on a mirror, with no reflection at its front, absorbs 8.3. With only the radiative loss of a perfect absorber with that gap, a film's efficiency would be 15.2%.", "The remaining notes are on the crystal's structure and ground state.", "The magnetic order is undecided, since the lowest states are too close to rank with confidence. The spins lie 8.8 Å or more apart and hardly couple, so they would be paramagnetic at all but the lowest temperatures.", "The gap depends on the order: in r²SCAN+U and on the same k-points, another state, with opposed spins and no net moment, has a gap that is 0.12 eV wider."]}, "run_times": {"this_property": ["HSE06 single point with band energies (33 atoms, 3×3×3 k-mesh, bands at 3 k-points, spin-polarised): 88 s on 32 vCPUs (AMD EPYC).", "r²SCAN+U single point with independent-particle optics (33 atoms, 128 k-points, 274 bands, k·p interpolation between the k-points, spin-polarised): 1.9 min on 16 vCPUs (AMD EPYC).", "r²SCAN+U single point with independent-particle optics (33 atoms, 128 k-points, 1 k-point for the optics, 49 empty bands, spin-polarised): 99 s on 16 vCPUs (AMD EPYC).", "Together these used 1.7 vCPU-hours."]}}